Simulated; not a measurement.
{"formula": "CaYNi4", "space_group": "F-43m", "property": "electric field gradients and quadrupole couplings", "method": {"name": "r²SCAN", "program": "our DFT code", "known_error": "In our tests on 74 crystals, none a known magnet or with a U, 83 quadrupole couplings lay typically 10% from the measured ones, but small ones can be far off, and in four salts with nearly degenerate d orbitals Fe's Mössbauer splittings were mostly 1.6 to 3 times too large."}, "notes": ["The gradients are for atoms at rest. Vzz is the tensor's principal value of largest size. A coupling is the size of eQVzz/h, for the isotope's tabulated quadrupole moment Q (Stone, IAEA, INDC(NDS)-0833, 2021).", "The gradient at Ni is less sure than the known error says. In our repeats of gradients over 0.3 × 10²¹ V/m² that passed our other checks, our DFT code's and VASP's sizes differed by over a quarter at 17 of 48 sites of Ni and 12 of 44 of Ir, against 4% of all others.", "The gradients are those of the magnetic state, whose order, uneven filling of the orbitals or slight distortion can give a site a gradient or an asymmetry that the structure's symmetry forbids. Where it makes a site's atoms differ, the largest is given. An NQR line leaves out the hyperfine field of that order, which would split it."], "caution": "The crystal's structure or ground state is in some doubt; see the notes after the results.", "structure": {"cell": {"a": 7.113}, "sites": [["Ca", "4a", 0, 0, 0], ["Y", "4c", 0.25, 0.25, 0.25], ["Ni", "16e", 0.6251, 0.6251, 0.6251]], "relaxed_in": "r²SCAN", "starting_structure": "a calculated one from the Open Quantum Materials Database"}, "values": {"sites": {"Ca": {"Vzz_1e21_V_per_m2": 0.0}, "Y": {"Vzz_1e21_V_per_m2": 0.0}, "Ni": {"Vzz_1e21_V_per_m2": -2.72, "asymmetry": 0.0, "Vzz_axis": "along ⟨111⟩", "isotope": "61Ni", "quadrupole_coupling_size_MHz": 10.7, "highest_NQR_line_MHz": 5.33}}}, "ground_state": {"method": "r²SCAN", "program": "our DFT code", "energy_above_hull_meV_per_atom": 29, "magnetic_order": "ferromagnetic", "kind_of_order_is_decided_in_this_method": false}, "notes_on_the_results": {"notes": ["Among the atoms of Ni, Vzz lies along 4 different directions.", "By Löwdin's projections, Ni's d orbitals hold 8.88 electrons, and dxy + dx²−y² − (dxz + dyz)/2 − dz² is +0.10, with z along the axis of Vzz. These counts move charge from anions to cations, so they compare only between sites with like neighbours, and to about 0.03 electron. A positive imbalance makes Vzz more positive, but uneven p orbitals, which aren't counted, often outweigh it.", "The remaining notes are on the crystal's structure and ground state.", "The magnetic order is undecided, since the lowest states are too close to rank with confidence. DFT often gives a metal weak moments that the real one lacks, so this one's may not be real."]}, "run_times": {"this_property": ["Our DFT code, r²SCAN single point with electric field gradients, 2 runs (6 atoms, spin-polarised): 1.8 min (13×13×13 k-mesh) and 2.8 min (16×16×16 k-mesh) on 4 vCPUs (AMD EPYC).", "Our DFT code, r²SCAN single point (6 atoms, 1,024 k-points, spin-polarised): 53 s on 4 vCPUs (AMD EPYC).", "Together these used 22 vCPU-minutes."]}}